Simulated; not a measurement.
{"formula": "Tl2Ag2NpSe4", "space_group": "C2/m", "property": "magnetic ground state among collinear orders", "method": {"name": "r²SCAN+rVV10", "program": "dft", "known_error": "On compounds of Ce, Yb and the actinides in our tests, it told rightly whether a magnet has a net moment or is an antiferromagnet in 29 of 41, and gave moments to 30 of 43 that have no magnetic order."}, "notes": ["The moments are spins alone, and a site's is that within a sphere whose radius is about 0.4 of its atom's shortest bond.", "A label such as Se1 counts that element's sites, in the structure's order.", "The values with spin–orbit coupling rest on a further run, with no atom moved and the spins started along c. All the others leave it out. A small change in an actinide's spin doesn't show that the coupling matters little.", "A partly filled 5f shell has several states in r²SCAN, and a calculation can end in one that is up to 0.1 eV per atom above the lowest, with another gap and another ranking of the magnetic orders.", "The moments on neptunium are the spins alone, without the orbital moment, which opposes the spin and is usually as large or larger. The real moments on neptunium, and their order, may be quite different, or they may vanish.", "The fillings of the 5f orbitals in these states weren't compared, so some of the difference between them may not be a coupling of the spins.", "r²SCAN puts the filled 5f levels of neptunium too high and the empty ones too low, so the real gap may be much wider than r²SCAN's.", "With spin–orbit coupling a gap in r²SCAN+rVV10 is usually too narrow, so it needn't be nearer the real one than the gap without."], "caution": "Some of these results are doubtful; see the notes after them.", "values": {"magnetic_order": "antiferromagnetic", "kind_of_order_is_decided_in_this_method": true, "net_moment_μB_per_formula_unit": 0.0, "site_moments_μB": {"Np": [3.12, -3.12], "Se1": [0.05, -0.05]}, "with_spin_orbit": {"sizes_of_spin_moments_μB": {"Np": 2.94}}, "without_it_on_the_same_k_points": {"sizes_of_spin_moments_μB": {"Np": 3.12}}, "list_of_orders": [{"order": "the ground state's order (spins opposed in all of the Np–Np pairs at 4.20 Å and 2/3 at 7.89 Å)", "energy_meV_per_magnetic_atom": -95}, {"order": "spins opposed in none of the Np–Np pairs at 4.20 Å and 1/3 at 7.89 Å", "energy_meV_per_magnetic_atom": -94}, {"order": "spins opposed in all of the Np–Np pairs at 4.20 Å and 1/3 at 7.89 Å", "energy_meV_per_magnetic_atom": -94}, {"order": "parallel spins", "energy_meV_per_magnetic_atom": 0}]}, "structure": {"cell": {"a": 15.279, "b": 4.206, "c": 7.862, "beta": 111.26}, "sites": [["Tl", "4i", 0.1358, 0, 0.5747], ["Ag", "4i", 0.3177, 0, 0.0173], ["Np", "2a", 0, 0, 0], ["Se", "4i", 0.1964, 0, 0.2058], ["Se", "4i", 0.4925, 0, 0.2425]], "relaxed_in": "r²SCAN+rVV10", "starting_structure": "a calculated one from the Alexandria database"}, "ground_state": {"method": "r²SCAN+rVV10", "program": "dft", "energy_above_hull_meV_per_atom": 0}, "notes_on_the_results": {"notes": ["By their coarse meshes of k-points, the list's energies can be several meV off.", "Spins are opposed in all of the Np–Np pairs at 4.21 Å. The spins form alternating (1 1 −1) layers, 3.7 Å apart.", "This is the lowest state found from six collinear starts. The list's distances and energies, per Np, are from rougher runs with fewer k-points, on the structure relaxed from parallel spins. With the two compared states relaxed and with the full k-points, this state lies 99 meV per Np below parallel spins. The list leaves out further states, from +0.1 up.", "The ground state's band edges weren't searched for again with spin–orbit coupling, so its gap with that may be too wide."]}}